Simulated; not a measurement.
{"formula": "GeTe", "space_group": "R3m", "property": "point defect", "of": {"defect": "interstitial Mg"}, "method": {"name": "DD-RSH-CAM supercell at one k-point, with the atoms relaxed from where r²SCAN+rVV10 left them after a search in PBEsol, and corrected for its size, with r²SCAN+rVV10's changes of energy in a larger supercell of 100 atoms", "program": "VASP 6.6.1, with our DFT code for the band gap and the permittivities, and pydefect 0.10.1 for the correction", "known_error": "This sort of defect wasn't checked systematically, but donors' levels deeper than 0.1 eV were 0.4 eV from measured ones on average, and anion vacancies' 0.2 eV; those tests had no larger supercell and no relaxation in the hybrid. This method failed a later check on impurities in Ge, which was that check's only host with a gap under 1 eV. It missed 3 of 7 measured levels, and we allowed at most a fifth. With each missed one put at a band edge, it was off by 30% of the gap on average, and a guess of mid-gap by 38%. That leaves out 23 more, which it hadn't settled or hadn't been run for."}, "notes": ["Charges from +2 to 0 were calculated, in a supercell of 50 atoms whose images lie 10.8 Å apart. There, at one mean-value k-point, away from Γ, VASP relaxed seven defect structures with PBEsol, and then, with r²SCAN+rVV10, the best at each charge that the defect held. A relaxation stops, often at its first step in the second functional, once it is predicted to gain under 4 meV more in the first or 8 meV in the second, and that gain is counted. One that runs out of steps may have up to 50 meV left. The size correction (after Kumagai and Oba) uses a static permittivity of 39 to 104 by axis.", "Only its likeliest places were calculated, so a lower one may have been missed. Only the nearest neighbours are listed, so longer bonds may be left out.", "A shallow level's depth isn't the hybrid's own, since the model takes its mass and permittivity from the study in r²SCAN.", "The remaining notes are on the crystal's structure and ground state.", "A real form can lie above another if it is made at high pressure or temperature. DFT can also misrank two forms, as r²SCAN puts rutile above anatase, and hcp Co above bcc.", "Without spin–orbit coupling, a narrow gap in r²SCAN+rVV10 of a compound of Sb, Te, Hg or Tl can be too wide as well as too narrow."], "caution": "Some of these results are doubtful; see the notes after them.", "structure": {"cell": {"a": 4.172, "c": 10.81}, "sites": [["Ge", "3a", 0, 0, 0], ["Te", "3a", 0, 0, 0.4677]], "relaxed_in": "r²SCAN+rVV10", "starting_structure": "a calculated one from the Materials Project"}, "values": {"host_band_gap_eV": 0.56, "stable_charges": [2, 1, 0], "further_charges_may_be_stable": true, "transition_levels": [{"charges": "+2/+1", "above_valence_band_eV": 0.56, "below_conduction_band_eV": 0.0, "kind": "shallow donor"}, {"charges": "+1/0", "above_valence_band_eV": 0.56, "below_conduction_band_eV": 0.0, "kind": "shallow donor"}]}, "ground_state": {"method": "r²SCAN+rVV10", "program": "our DFT code", "energy_above_hull_meV_per_atom": 24, "magnetic_order": "none"}, "notes_on_the_results": {"notes": ["VASP then relaxed the perfect cell and three of the defect's structures in DD-RSH-CAM, on the same lattice but without dispersion forces. The perfect cell's atoms moved by up to 0.01 Å, which gained 0.01 eV, and the defect's structures were given the same moves beforehand. The valence-band top is the perfect cell's highest level, moved by r²SCAN's step from its k-point to the true top, and the gap of 0.6 eV is DD-RSH-CAM's by our DFT code. These values leave out spin–orbit coupling, which narrows the ground state's gap by 0.08 eV. DD-RSH-CAM's share of exact exchange falls from 100% at short range to 3% at long range, which is the inverse of the crystal's electronic permittivity, and is half way between at 0.4 Å.", "With r²SCAN+rVV10, VASP also relaxed the states that are stable or nearly so in a larger supercell, of 100 atoms whose images lie 14.0 Å apart, and corrected them likewise. That changed their energies by −0.02 eV at +2, +0.15 eV at +1 and +0.08 eV at 0. DD-RSH-CAM wasn't run in that cell, and its energies at those charges are given the same changes.", "As the Fermi level rises through the gap, the defect's charge goes from +2 to +1, then 0. (+2/+1) is shallow: no deeper state of its electron was found, and a hydrogen-like model with a calculated band mass of 0.19 free-electron masses binds it by under 0.01 eV. (+1/0) is shallow: no deeper state of its electron was found, and a hydrogen-like model with a calculated band mass of 0.19 free-electron masses binds it by under 0.01 eV. No negative state was found to be stable in the gap.", "Counting from the valence-band top, the study from r²SCAN+rVV10's energies, in HSE06's gap of 0.7 eV, has (+2/+1) shallow, under 0.01 eV from the conduction-band bottom by a hydrogen-like model; (+1/0) shallow, under 0.01 eV from the conduction-band bottom by a hydrogen-like model.", "At a charge of +2, it has 4 Te at 2.77 to 2.81 Å and 4 Ge at 2.88 to 3.00 Å.", "At a charge of 0 it can rearrange, but the best such structure that was found misses being stable by 0.30 eV where it comes nearest: it has 4 Te at 2.78 to 2.83 Å and 4 Ge at 2.84 to 3.12 Å.", "The defect's own relaxation in DD-RSH-CAM gained 0.01 eV at +2, 0.01 eV at +1 and 0.02 eV at 0.", "No run was made at a negative charge, since the search stops where PBEsol shows no level of the defect's own for more electrons, so such a state isn't ruled out.", "The functionals r²SCAN+rVV10, HSE06 and DD-RSH-CAM agree that this defect can turn positive (a donor level), and that it is stable at a charge of +2, +1 and 0. A level counts here however deep it is, and needn't dope the crystal. Further charges may be stable in each. Of the levels that can be compared, (+2/+1) differs most: r²SCAN+rVV10, HSE06 and DD-RSH-CAM make it shallow by the same hydrogen-like model, and differ by 1% of the gap. These results aren't independent: each hybrid starts from r²SCAN+rVV10's structures and spins and tries no other charge, and r²SCAN+rVV10 takes HSE06's band edges.", "Across a series of dopants between the atoms in this crystal, r²SCAN+rVV10 and HSE06 agree on the trend of the levels that both give as values. Among 9 dopants, 19 pairs of those levels have the same charges and lie at least 5% of the gap apart in some functional, and both put 19 of these pairs in the same order. That leaves out any level that one of them doesn't settle, on which they may agree less. On whether a dopant can turn positive, negative, both or neither anywhere in the gap, they agree for 14 of the 17 whose stable charges both give. DD-RSH-CAM has too few of those levels to be compared.", "The remaining notes are on the crystal's structure and ground state.", "The crystal lies 24 meV per atom above another structure of this formula, one from Alexandria in space group R-3m, whose strongest bonds, judged by their lengths, form layers."]}, "run_times": {"this_property": ["Our DFT code, r²SCAN DFPT permittivity and Born charges with their ground state (2 atoms, 9×9×9 k-mesh, 18×18×18 k-mesh for the density and further k-points of its own for the field's response): 2.1 min on 4 vCPUs (Intel Xeon 6975P-C).", "Our DFT code, RPA@r²SCAN dielectric matrix at one q-point with its ground state (2 atoms, 2×2×2 k-mesh, 488 empty bands, 150 eV screening cutoff): 3 s on 4 vCPUs (AMD EPYC).", "Our DFT code, DD-RSH-CAM single point (2 atoms, 7×7×7 k-mesh): 14 s on 16 vCPUs (AMD EPYC).", "Our DFT code, DD-RSH-CAM's screened stand-in single point with band energies (2 atoms, 7×7×7 k-mesh, bands at 8 k-points): 44 s on 16 vCPUs (AMD EPYC).", "Our DFT code, r²SCAN single point, 2 runs (2 atoms): 4 s (9×9×9 k-mesh) and 7 s (196 k-points) on 4 vCPUs (Intel Xeon).", "Our DFT code, r²SCAN single point with band energies, 4 runs (2 atoms): from 4 s (432 k-points, bands at 45 k-points) to 12 s (432 k-points, bands at 249 k-points) on 4 vCPUs, summing to 24 s.", "Our DFT code, HSE06 single point with band energies (2 atoms, 7×7×7 k-mesh, bands at 8 k-points): 24 s on 16 vCPUs (AMD EPYC).", "Our DFT code, r²SCAN DFPT Γ-point phonons, permittivity and Born charges with their ground state (2 atoms, 9×9×9 k-mesh, 18×18×18 k-mesh for the density and further k-points of its own for the field's response): 2.0 min on 4 vCPUs (AMD EPYC).", "pydefect, finite-size charge corrections, 11 runs: 2 to 3 s each on 4 vCPUs (AMD EPYC), summing to 29 s.", "Its runs, timed or not, include those on the perfect crystal, and the semilocal search for the defect's structures."]}}